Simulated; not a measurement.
{"formula": "TmRhB4", "space_group": "Pbam", "property": "orbital make-up of the electronic states", "method": {"name": "r²SCAN, with Löwdin's projections of the states", "program": "our DFT code", "known_error": "In our tests on 61 crystals, our DFT code and VASP agreed within 0.05 eV on a centre and 1 point on a share nine times in ten, but another choice of orbitals often changes a share by 10 to 60% of itself, and typically moves a centre by 0.1 eV, or by 0.3 for an early metal's d and 0.7 for a metal's p."}, "notes": ["Our DFT code projects the states on free atoms' orbitals, made orthogonal by Löwdin's method, and our own script averages over energy, so counts and shares are approximate.", "A shell's centre is the mean energy of the middle 80% of its filled states, over all its element's atoms, and its marks are the means around their 10% and 90% points. Its count includes its share of the bonds, so a formally empty shell has one too.", "Energies are from the Fermi level, and states are counted down to −12 eV, or −17 for Tm 5d and B 2p. A shell may have gaps between its marks, so its centre is a mean and needn't be a level. Weight in a distant band can pull a mark far out, and the centre too.", "Densities of states are of both spins, and are converged to about 5%, except beside narrow peaks and in dips. Those at the Fermi level are averaged over about 0.1 eV, so beside a steep edge they take in its tail.", "The rest of the states lies in shells that aren't named, such as most elements' outer s, or in no orbital, as between the atoms. Most metals' empty p shells aren't projected on, so their neighbours' counts and shares take in part of that weight.", "The d shell of Tm is wide enough to take in part of the neighbours' states, so its weight in the filled states and at the Fermi level can be too high.", "The remaining notes are on the crystal's structure and ground state.", "Tm is calculated as trivalent, with its 4f electrons held in the core, so their moment and levels are left out. Its PAW file is pslibrary's, regenerated with an added f projector that was set by agreement with VASP."], "structure": {"cell": {"a": 5.911, "b": 11.46, "c": 3.521}, "sites": [["Tm", "4g", 0.1315, 0.1488, 0], ["Rh", "4g", 0.1428, 0.4051, 0], ["B", "4h", 0.022, 0.6932, 0.5], ["B", "4h", 0.1128, 0.5473, 0.5], ["B", "4h", 0.1356, 0.9697, 0.5], ["B", "4h", 0.2088, 0.8127, 0.5]], "relaxed_in": "r²SCAN", "starting_structure": "a calculated one from the Materials Project"}, "values": {"filled_shells": {"Tm 5d": {"electrons_per_atom": 2.0, "centre_eV": -4.65, "lower_mark_eV": -10.4, "upper_mark_eV": -1.3}, "Rh 4d": {"electrons_per_atom": 7.9, "centre_eV": -4.02, "lower_mark_eV": -7.1, "upper_mark_eV": -1.5}, "B 2p": {"electrons_per_atom": 2.5, "centre_eV": -4.99, "lower_mark_eV": -9.9, "upper_mark_eV": -1.7}}, "states_at_the_fermi_level_per_eV_per_atom": 0.22, "mean_states_per_eV_per_atom_in_ranges_from_the_fermi_level": {"−1.5 to 0 eV": 0.19, "−0.3 to 0 eV": 0.21, "0 to 0.3 eV": 0.23, "0 to 1.5 eV": 0.28}, "shares_at_the_fermi_level_percent": {"B 2p": 41, "Rh 4d": 35, "Tm 5d": 19, "the rest": 5}, "states_at_the_fermi_level_per_eV_per_atom_of_its_element": {"Tm 5d": 0.24, "Rh 4d": 0.46, "B 2p": 0.13}}, "ground_state": {"method": "r²SCAN", "program": "our DFT code", "energy_above_hull_meV_per_atom": 0, "magnetic_order_without_4f_moments": "none"}, "notes_on_the_results": {"notes": ["Within 1.5 eV of the Fermi level the density of states, per eV and atom and averaged over about 0.1 eV, is highest (0.36) at +1.00 eV. Within 1.5 eV of the Fermi level it is lowest (0.11) at −1.00 eV."]}, "run_times": {"this_property": ["Our DFT code, r²SCAN single point with density of states (24 atoms, 180 k-points, 1,254-point k-mesh for the density of states): 46 s on 16 vCPUs (AMD EPYC)."]}}